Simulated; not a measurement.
{"formula": "ZrTaIr2", "space_group": "Amm2", "property": "Mössbauer parameters", "of": {"nucleus": "193Ir"}, "method": {"name": "r²SCAN", "program": "dft", "known_error": "These runs use's own PAW data, which differ from the ground state's."}, "notes": ["Spin–orbit coupling is left out, which can move the gradients at and beside Ta and Ir. In our tests it moved some heavy elements' by next to nothing, and Bi's in Bi₂Se₃ by over half."], "structure": {"cell": {"a": 4.378, "b": 3.091, "c": 10.212}, "sites": [["Zr", "2a", 0, 0, 0], ["Ta", "2b", 0.5, 0, 0.2885], ["Ir", "2a", 0, 0, 0.7394], ["Ir", "2b", 0.5, 0, 0.5535]], "relaxed_in": "r²SCAN", "starting_structure": "a calculated one from the Alexandria database"}, "values": {"sites": {"Ir1": {"isomer_shift_mm_per_s": 1.61, "quadrupole_splitting_mm_per_s": 2.83, "Vzz_1e21_V_per_m2": 18.1, "asymmetry": 0.29, "Vzz_axis": "along b"}, "Ir2": {"isomer_shift_mm_per_s": 1.62, "quadrupole_splitting_mm_per_s": -4.28, "Vzz_1e21_V_per_m2": -26.4, "asymmetry": 0.55, "Vzz_axis": "along c (towards a neighbouring Ta)"}}, "mean_isomer_shift_mm_per_s": 1.61}, "ground_state": {"method": "r²SCAN", "program": "dft", "energy_above_hull_meV_per_atom": 38, "magnetic_order": "none"}, "notes_on_the_results": {"notes": ["The parameters are for atoms at rest. Velocities are for the γ ray of 73 keV. The splitting has the sign of eQVzz, for the ground level's tabulated quadrupole moment Q of +751 mb (Stone, IAEA, INDC(NDS)-0833, 2021). A site's number counts its element's sites in the structure's order.", "By Löwdin's projections in the DFT code, Ir1's d orbitals hold 7.95 electrons, and dxy + dx²−y² − (dxz + dyz)/2 − dz² is +0.05, with z along the axis of Vzz; Ir2's d orbitals hold 7.98 electrons, and dxy + dx²−y² − (dxz + dyz)/2 − dz² is −0.02, with z along the axis of Vzz. These counts move charge from anions to cations, so they compare only between sites with like neighbours, and to about 0.03 electron. A positive imbalance makes Vzz more positive, but uneven p orbitals, which aren't counted, often outweigh it.", "The isomer shift is against Ir metal, from the density at the nucleus by a straight line that is fitted to the measured shifts of 7 sites. So few sites make the known error itself unsure, and five of them are complex ions, which we calculated in salts of our own choice.", "The remaining notes are on the crystal's structure and ground state.", "The crystal's relaxation began in space group Pm with 4 atoms in the primitive cell, and ended within 0.03 Å of the higher symmetry of space group Amm2."]}, "run_times": {"this_property": ["r²SCAN single point with electric field gradients (4 atoms, 14,592 k-points): 54 s on 16 vCPUs (Intel Xeon).", "r²SCAN single point with electric field gradients on a coarser k-mesh as a check (4 atoms, 5,832 k-points): 4.4 min on 4 vCPUs (Intel Xeon).", "r²SCAN single point (4 atoms, 2,940 k-points): 42 s on 4 vCPUs (AMD EPYC).", "Together these used 35 vCPU-minutes."]}}